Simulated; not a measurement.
{"formula": "Au5Al", "space_group": "Cmmm", "property": "plasma frequency and Fermi velocity", "method": {"name": "r²SCAN", "program": "The DFT code and BoltzTraP2 26.3.1", "known_error": "In our tests on 28 metals, its plasma frequencies missed the measured ones by 13% in the median and were mostly too high, most of all in the magnets Fe and FeSn, at 1.7 and 2.6 times the measured."}, "notes": ["BoltzTraP2 interpolated the bands from 2244 irreducible k-points. The sums over the Fermi surface are at 300 K, without spin–orbit coupling. The plasma frequency is Drude's, unscreened. All electrons are taken to have one mean free path λ, which isn't calculated. Correlations that make electrons heavier are left out."], "values": {"plasma_frequency_eV": 7.22, "rms_fermi_velocity_1e5_m_per_s": 11.0, "resistivity_times_mean_free_path_1e-16_ohm_m2": 10.7, "lowest_plasma_frequency_eV": 6.56, "highest_plasma_frequency_eV": 7.57, "resistivity_times_mean_free_path_along_best_axis_1e-16_ohm_m2": 9.59, "resistivity_times_mean_free_path_along_worst_axis_1e-16_ohm_m2": 13.0}, "structure": {"cell": {"a": 3.983, "b": 12.384, "c": 4.139}, "sites": [["Au", "2a", 0, 0, 0], ["Au", "4i", 0, 0.3346, 0], ["Au", "4j", 0, 0.1569, 0.5], ["Al", "2c", 0.5, 0, 0.5]], "relaxed_in": "r²SCAN", "starting_structure": "a calculated one from the Alexandria database"}, "ground_state": {"method": "r²SCAN", "program": "dft", "energy_above_hull_meV_per_atom": 43, "magnetic_order": "none"}, "notes_on_the_results": {"notes": ["The plasma frequency is 7.57 eV along a, 7.47 along c and 6.56 along b, with a root mean square of 7.22. On their own k-mesh, these sums have 0.28 states per eV and atom at the Fermi level.", "The resistivity times λ is 9.59 × 10⁻¹⁶ Ω m² along a, 10.2 along c and 13.0 along b, with a harmonic mean of 10.7.", "The remaining notes are on the crystal's structure and ground state.", "Another structure of this formula, one from Alexandria in space group C2/m, lies 8 meV per atom below the crystal."]}, "run_times": {"this_property": ["r²SCAN single point with band energies (6 atoms, 480 k-points, bands at 136 k-points): 17 s on 4 vCPUs (Intel Xeon).", "r²SCAN single point with band energies, 7 runs (6 atoms, 480 k-points): from 4 s (bands at 342 k-points) to 24 s (bands at 1,122 k-points) on 16 vCPUs, summing to 83 s.", "BoltzTraP2, band interpolation and Boltzmann transport, 4 runs (6 atoms, 4 bands): from 10 s (136 irreducible k-points) to 37 s (2,244 irreducible k-points) on 4 vCPUs (AMD EPYC), summing to 74 s.", "Together these used 28 vCPU-minutes."]}}